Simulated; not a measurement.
{"formula": "Y4SiSeS2", "space_group": "P2/m", "property": "optical response and colour of a metal", "method": {"name": "r²SCAN", "program": "dft", "known_error": "In our tests on 21 metals, its reflectance near 633 nm missed the measured one by 4 percentage points in the median, but by 19 to 28 in copper, TiN and AuAl₂, and in an earlier test by 38 in VN."}, "notes": ["The spectrum is that of independent particles, without local fields or spin–orbit coupling. The free electrons' damping isn't calculated, but taken as 0.1 eV. The transitions between bands are smeared by 0.1 eV, and their lifetimes, which would smooth peaks and dips, are left out.", "A reflectance is a flat surface's at normal incidence, and the colour is that of its mirror reflection in daylight. They and ε are means over polarisations. The film is free-standing and has that mean ε, and the sunlight is AM1.5G. The sphere is far smaller than the wavelength, and a value for a range is a mean over photon energy. The dip is the lowest clear local minimum from 390 to 750 nm, and its place is only rough.", "The lowest plasmon is taken as the first energy at which ε₁ rises through zero with an ε₂ under 2, or under 5 if that zero is sharp. The strongest peak of energy loss can lie far higher. Over 8 eV ε₁ often grazes zero, so the plasmon can be many eV wide, and another zero could have counted. Its energy hasn't been tested against measurement."], "structure": {"cell": {"a": 6.926, "b": 4.012, "c": 7.002, "beta": 109.35}, "sites": [["Y", "2m", 0.256, 0, 0.7643], ["Y", "2n", 0.249, 0.5, 0.2413], ["Si", "1a", 0, 0, 0], ["Se", "1f", 0, 0.5, 0.5], ["S", "1e", 0.5, 0.5, 0], ["S", "1g", 0.5, 0, 0.5]], "relaxed_in": "r²SCAN", "starting_structure": "a calculated one from the Alexandria database"}, "values": {"unscreened_plasma_energy_of_free_electrons_eV": 4.35, "least_unscreened_plasma_energy_over_polarisations_eV": 3.91, "polarisation_of_plasmon_and_onset": "in the direction in which the crystal conducts best", "lowest_plasmon_eV": 17.18, "interband_onset_eV": null, "reflectance_percent": {"450 nm": 26, "550 nm": 30, "633 nm": 28, "650 nm": 27}, "permittivity_at_633_nm": {"ε1": 3.1, "ε2": 6.1}, "dip_in_reflectance": {"wavelength_nm": 700, "reflectance_percent": 25}, "interband_ε2": {"0.5 eV": 14, "0.75 eV": 9.9, "1 eV": 5.4, "1.25 eV": 4.1, "1.5 eV": 3.9, "2 eV": 6.1, "3 eV": 6.3, "5 eV": 5.6}, "colour_CIELAB": {"L*": 61, "a*": -2, "b*": 4, "C*": 4}, "sunlight_absorbed_by_an_opaque_piece_percent": 55, "daylight_through_a_10_nm_film_percent": 54, "width_of_hyperbolic_range_eV": 0.0, "absorption_of_a_small_sphere_in_water_um2_per_um3": {"400 to 700 nm": 20, "700 to 1350 nm": 19}, "mean_interband_ε2_from_800_to_2500_nm": 6.9}, "ground_state": {"method": "r²SCAN", "program": "dft", "energy_above_hull_meV_per_atom": 21, "magnetic_order": "none"}, "notes_on_the_results": {"notes": ["The free electrons' plasma energy is 4.35 eV (4.7 at 5° from a, 4.4 along b and 3.9 nearly perpendicular to the ab plane). The plasmon is given for light polarised in the direction in which the crystal conducts best. That polarisation's ε₁ first rises through zero at 1.63 eV, but with an ε₂ of 2.9 that is too damped to count as a plasmon. With such a loss a zero counts only if its width is under a fifth of its energy, and this one's width is 0.34 eV. The lowest zero that is sharp, or has little loss, is the plasmon at 17.18 eV.", "Up to 8 eV, the mean ε₂ of the transitions between bands has local peaks of 6.5 at 2.2 eV and 7.5 at 5.7 eV. For light polarised in the direction in which the crystal conducts best, the ε₂ of the transitions between bands is already over 1 at 0.3 eV, the lowest energy that is looked at, so no onset is given. A clear window, in which it stays under 1 just above the plasmon, is looked for only where the plasmon lies under 5 eV.", "At 633 nm, depending on the polarisation, the reflectance runs from 24 to 31%, a contrast of 7 points.", "Between 0.5 and 5 eV, a small sphere of it in water absorbs with its most prominent peak at 1.43 eV, where its cross-section for each volume is 35 μm² per μm³ and ε is −3.5 + 3.1i for the polarisation that absorbs most. The sphere's plasmon needs ε₁ near −3.5 and a small ε₂.", "From 7.40 eV to 7.82 eV, ε₁ is negative for one polarisation and positive for another, and that is the widest of several such stretches. But to count as hyperbolic it has to be larger in size than ε₂ in both, and no such range is 0.05 eV wide. Within that stretch it comes nearest at 7.69 eV, where ε is −0.34 + 6.3i at 31° from c and 0.36 + 6.2i at 11° from a."]}, "run_times": {"this_property": ["r²SCAN single point with independent-particle optics (8 atoms, 336 k-points, 168-point k-mesh for the optics, 111 bands, k·p interpolation between the k-points): 85 s on 4 vCPUs (AMD EPYC)."]}}